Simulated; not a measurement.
{"formula": "KPuBr5", "space_group": "C2/c", "property": "effective masses", "method": {"name": "r²SCAN+rVV10 without spin–orbit coupling or phonons, as the bare bands' conductivity masses, averaged over each edge's carriers at 300 K", "program": "The DFT code and BoltzTraP2 26.3.1"}, "notes": ["A carrier's mass is the harmonic mean over directions.", "The distance to the next band is the least at one k-point, among the states within 0.1 eV of the edge.", "The moments are held in their order, which a real crystal may have lost at 300 K. Another order, even of nearly the same energy, can halve or double a heavy mass.", "Values are capped at 50 mₑ. A heavier mass is only rough, and the interpolation's noise can make it far too light.", "In reality an actinide's 5f bands are much changed by spin–orbit coupling and by correlation, which are left out, so the figures for any edge that is made of them are only a rough guide.", "The remaining notes are on the crystal's structure and ground state.", "A partly filled 5f shell has several states in r²SCAN, and a calculation can end in one that is up to 0.1 eV per atom above the lowest, with another gap and another ranking of the magnetic orders.", "r²SCAN puts the filled 5f levels of plutonium too high and the empty ones too low, so the real gap may be much wider than r²SCAN's, as it was by 1.5 to 2 eV in our tests of three dioxides.", "r²SCAN+rVV10 can choose the wrong magnetic order, or give one to a crystal that really has none."], "caution": "Some of these results are doubtful; see the notes after them.", "structure": {"cell": {"a": 12.216, "b": 7.558, "c": 11.411, "beta": 113.04}, "sites": [["K", "4e", 0, 0.5035, 0.25], ["Pu", "4a", 0, 0, 0], ["Br", "4e", 0, 0.0546, 0.25], ["Br", "8f", 0.1151, 0.3163, 0.0341], ["Br", "8f", 0.2078, 0.1675, 0.6243]], "relaxed_in": "r²SCAN+rVV10", "starting_structure": "a calculated one from the Alexandria database"}, "values": {"electron_mass_mₑ": 16, "electron_masses_by_direction_mₑ": {"at 4° from [101]": 7.4, "along b": 22, "along [10−1]": "over 50"}, "electron_density_of_states_mass_mₑ": 9.9, "effective_density_of_conduction_states_at_300_K_per_cm3": 7.8e+20, "distance_to_the_next_conduction_band_of_its_spin_eV": 0.0, "hole_mass_mₑ": 7.7, "hole_masses_by_direction_mₑ": {"along [101]": 3.8, "along b": 9.3, "at 4° from [10−1]": 46}, "hole_density_of_states_mass_mₑ": 8.8, "effective_density_of_valence_states_at_300_K_per_cm3": 6.5e+20, "distance_to_the_next_valence_band_of_its_spin_eV": 0.0}, "ground_state": {"method": "r²SCAN+rVV10", "program": "dft", "energy_above_hull_meV_per_atom": 63, "magnetic_order": "antiferromagnetic"}, "notes_on_the_results": {"notes": ["Electrons: 7.44 mₑ at 4° from [101], 22.2 along b and 73 along [10−1], with a harmonic mean of 15.5. Their density-of-states mass, with all bands and valleys, is 9.91 mₑ. At the edge's own wavevector, the next band of its spin lies 0.11 eV higher. Among the states within 0.1 eV of the edge, that vertical distance falls to zero.", "HSE06 puts a band edge in another valley, so the masses may differ from these.", "The gap of these bands, 0.87 eV, is well under HSE06's, 1.96, so their edges may be other states than the real ones, or have other shapes.", "The magnetic cell is twice as large as the crystal's primitive cell. That folds the bands, so the next band can be the same one, brought from another wavevector.", "The remaining notes are on the crystal's structure and ground state.", "The crystal's relaxation moved far from the starting structure.", "The ground state's moments on plutonium are the spins alone, without the orbital moments that spin–orbit coupling brings. The real moments on plutonium, and their order, may be quite different, or they may vanish."], "on_the_method": {"known_error": "We have no test on magnets or on bands as narrow as its electrons' and holes', whose masses depend strongly on the functional, and whose real carriers often hop as small polarons."}}, "run_times": {"this_property": ["r²SCAN+rVV10 single point with band energies, 7 runs (28 atoms, 48 k-points, spin-polarised): from 4.4 min (bands at 22 k-points) to 18 min (bands at 160 k-points) on 16 vCPUs (Intel Xeon), summing to 95 min.", "BoltzTraP2, band interpolation and Boltzmann transport (28 atoms, 36 bands, 348 irreducible k-points): 6 s on 4 vCPUs (AMD EPYC).", "Together these used 25 vCPU-hours."]}}